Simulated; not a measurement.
{"formula": "V12Ge3Si", "space_group": "Pmmm", "property": "relaxed structure and formation energy", "method": {"name": "r²SCAN", "program": "dft", "known_error": "On magnetic metals in our tests, it missed measured formation enthalpies by 0.08 eV per atom and volumes by 2% on average. Its competing phases and elements may have used any of our builds. Put on one zero, their energies agreed within 0.13 meV per atom in nine of ten, but about one magnetic run in fifty ended in another state."}, "notes": ["A learned potential took the relaxation's first steps, and DFT finished it. No distortion of lower symmetry was looked for, except any that an order of spins or orbitals brings, so the crystal may be unstable against one.", "The hull is built from a list of measured and predicted phases of these elements, in the same method. Most of those were relaxed by a learned potential and then loosely by DFT, which in a few left the potential's cell as it was.", "In our tests the cohesive energies of 22 transition metals missed by 0.4 eV per atom on average, and a compound carries its elements' errors in proportion.", "The states at the Fermi level are averaged over about 0.1 eV.", "A label such as V1 counts that element's sites, in the structure's order.", "The formation energy is relative to bcc V, diamond Ge and diamond Si.", "Our list of phases has no other structure of this formula, so none was compared."], "caution": "Some of these results are doubtful; see the notes after them.", "values": {"formation_energy_eV_per_atom": -0.417, "energy_above_hull_meV_per_atom": 0, "cohesive_energy_eV_per_atom": 4.94, "band_gap_eV": 0.0, "states_at_fermi_level_per_eV_per_atom": 1.2, "unenhanced_sommerfeld_coefficient_mJ_per_K2_per_mol_of_atoms": 2.82, "density_g_per_cm3": 6.77, "volume_Å3_per_atom": 13.15, "magnetic_order": "ferromagnetic", "kind_of_order_is_decided_in_this_method": false, "net_moment_μB_per_formula_unit": 2.39, "dimensions_of_bonding": 3, "is_polar": false, "nearest_neighbours_Å": {"V–V": 2.29, "V–Si": 2.6, "V–Ge": 2.64}, "neighbours": {"V1 and V3": "10 V (2 at 2.35 to 2.39 and 8 at 2.89 to 2.93 Å) and 4 Ge at 2.64 Å", "V2 and V4": "10 V (2 at 2.29 to 2.43 and 8 at 2.85 to 2.89 Å), 2 Si at 2.62 to 2.63 Å and 2 Ge at 2.65 Å", "V5": "10 V (2 at 2.33 to 2.39 and 8 at 2.85 to 2.93 Å), 1 Si at 2.60 Å and 3 Ge (2 at 2.65 and 1 at 2.67 Å)", "Ge1 and Ge2": "12 V at 2.64 to 2.67 Å [icosahedron]", "Si": "12 V (4 at 2.60, 4 at 2.62 and 4 at 2.63 Å) [icosahedron]"}, "lowest_mixture_of_other_formulas": [{"formula": "V3Ge", "space_group": "Pm-3n", "share_of_atoms": 0.5, "formation_energy_eV_per_atom": -0.384, "structure_is_from": "the Materials Project"}, {"formula": "V6GeSi", "space_group": "Pm-3", "share_of_atoms": 0.5, "formation_energy_eV_per_atom": -0.449, "structure_is_from": "the Materials Project"}], "energy_above_that_mixture_meV_per_atom": 0}, "structure": {"cell": {"a": 4.72, "b": 4.72, "c": 9.445}, "sites": [["V", "2i", 0.2485, 0, 0], ["V", "2j", 0.2573, 0, 0.5], ["V", "2r", 0, 0.5, 0.1247], ["V", "2r", 0, 0.5, 0.378], ["V", "4v", 0.5, 0.2534, 0.2539], ["Ge", "1f", 0.5, 0.5, 0], ["Ge", "2q", 0, 0, 0.2504], ["Si", "1h", 0.5, 0.5, 0.5]], "relaxed_in": "r²SCAN", "before_relaxation": {"source": "a calculated one from the Alexandria database", "space_group": "Pmmm", "cell": {"a": 4.749, "b": 4.752, "c": 9.467}, "sites": [["V", "2i", 0.2507, 0, 0], ["V", "2j", 0.2576, 0, 0.5], ["V", "2r", 0, 0.5, 0.1249], ["V", "2r", 0, 0.5, 0.3777], ["V", "4v", 0.5, 0.2522, 0.2539], ["Ge", "1f", 0.5, 0.5, 0], ["Ge", "2q", 0, 0, 0.2503], ["Si", "1h", 0.5, 0.5, 0.5]]}}, "notes_on_the_results": {"notes": ["The relaxed crystal is itself among the listed phases, one from Alexandria.", "The magnetic order is undecided, since the lowest states are too close to rank with confidence. DFT often gives a metal weak moments that the real one lacks, so this one's may not be real."]}, "run_times": {"relaxation_and_ground_state": ["The learned potential PET-OMat, first guess at the structure, which DFT may not use (16 atoms): 11 s on 4 vCPUs (AMD EPYC).", "r²SCAN single point, 2 runs (16 atoms): 13 s (144 k-points, light settings) and 19 s (48 k-points, spin-polarised) on 4 vCPUs (Intel Xeon).", "r²SCAN single point, 12 runs (16 atoms): from 8 s to 36 s (both of those: 144 k-points, spin-polarised, light settings) on 16 vCPUs, summing to 3.3 min.", "r²SCAN relaxation (16 atoms, 180 k-points, spin-polarised, 5 steps): 32 s on 16 vCPUs (AMD EPYC).", "r²SCAN single point with band energies (16 atoms, 448 k-points, bands at 207 k-points, spin-polarised): 49 s on 16 vCPUs (AMD EPYC).", "Together these used 77 vCPU-minutes."]}}